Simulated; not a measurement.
{"formula": "BaPtO2", "space_group": "Cmcm", "property": "Seebeck coefficient against doping and temperature", "of": {"carriers": "electrons"}, "method": {"name": "Boltzmann equation at a constant relaxation time, on HSE06's bands with spin–orbit coupling, as our own script fitted them to its levels and r²SCAN's", "program": "The DFT code and BoltzTraP2 26.3.1", "known_error": "In our only tests with gaps over 1 eV in r²SCAN, on three oxides and TiCoSb, whose gaps reach 2.2 eV, it fell short of all 14 measured coefficients, typically by a third."}, "notes": ["BoltzTraP2 interpolated the bands from 357 k-points that symmetry leaves distinct, and misses further points near the edges by about 1 meV.", "Each mass is that of one parabolic band with as many electrons and the same conductivity or Seebeck coefficient.", "The values without an axis are for grains of all orientations side by side.", "While one sign of carrier conducts, the coefficient depends on how the relaxation time changes with energy, and not on its length. The second set of values has scattering in proportion to the density of states, which in doped crystals missed measurements by more, nearly always falling short, and sometimes had the wrong sign.", "The highest power factor is sought among the dopings of 10¹⁷ to 10²¹ per cm³ that give the coefficient the carriers' own sign, and leave the Fermi level within 0.5 eV of the gap.", "Doping only moves the Fermi level in the static crystal's bands, which is crude at 10²¹ per cm³. Phonon drag and polarons are left out, and whether the crystal can be so doped or so heated isn't calculated."], "caution": "The crystal's structure or ground state is in some doubt; see the notes after the results.", "structure": {"cell": {"a": 5.78, "b": 9.085, "c": 5.567}, "sites": [["Ba", "4c", 0, 0.345, 0.25], ["Pt", "4a", 0, 0, 0], ["O", "8g", 0.2272, 0.0816, 0.25]], "relaxed_in": "r²SCAN", "starting_structure": "a calculated one from the Alexandria database"}, "values": {"net_doping_per_cm3": [1e+18, 1e+19, 1e+20, 1e+21], "seebeck_coefficient_microvolt_per_K": {"300 K": [-440, -246, -86, -22], "600 K": [-528, -331, -149, -45], "900 K": [-581, -384, -196, -70]}, "seebeck_coefficient_with_scattering_by_density_of_states_microvolt_per_K": {"300 K": [-395, -205, -58, -10], "600 K": [-482, -286, -110, -16], "900 K": [-531, -334, -149, -20]}, "seebeck_coefficient_by_axis_microvolt_per_K": {"a": {"300 K": [-446, -252, -90, -19], "600 K": [-534, -337, -154, -38], "900 K": [-586, -388, -198, -57]}, "b": {"300 K": [-453, -258, -95, -27], "600 K": [-544, -348, -164, -54], "900 K": [-601, -404, -214, -80]}, "c": {"300 K": [-434, -240, -80, -22], "600 K": [-519, -322, -141, -46], "900 K": [-571, -374, -187, -74]}}, "conductivity_over_relaxation_time_1e18_per_ohm_m_s": {"300 K": [0.048, 0.48, 4.5, 36], "600 K": [0.046, 0.46, 4.4, 36], "900 K": [0.044, 0.44, 4.2, 35]}, "conductivity_over_relaxation_time_by_axis_1e18_per_ohm_m_s": {"a": {"300 K": [0.046, 0.46, 4.6, 39], "600 K": [0.046, 0.46, 4.6, 38], "900 K": [0.045, 0.45, 4.4, 36]}, "b": {"300 K": [0.02, 0.2, 2.2, 25], "600 K": [0.021, 0.22, 2.2, 25], "900 K": [0.022, 0.22, 2.3, 24]}, "c": {"300 K": [0.078, 0.77, 6.8, 45], "600 K": [0.07, 0.69, 6.4, 45], "900 K": [0.064, 0.64, 6.0, 45]}}, "fermi_level_above_the_conduction_band_bottom_eV": {"300 K": [-0.07, 0.0, 0.11, 0.49], "600 K": [-0.19, -0.07, 0.09, 0.48], "900 K": [-0.33, -0.15, 0.06, 0.47]}, "conductivity_mass_in_electron_masses": {"300 K": [0.59, 0.59, 0.62, 0.78], "600 K": [0.62, 0.62, 0.64, 0.78], "900 K": [0.64, 0.65, 0.66, 0.8]}, "seebeck_mass_in_electron_masses": {"300 K": [0.66, 0.66, 0.65, 0.74], "600 K": [0.65, 0.65, 0.65, 0.75], "900 K": [0.66, 0.66, 0.66, 0.8]}, "highest_power_factor_over_relaxation_time_1e10_W_per_m_K2_s": {"300 K": 3.7, "600 K": 9.8, "900 K": 18}, "doping_at_that_power_factor_per_cm3": {"300 K": 4e+19, "600 K": 1e+20, "900 K": 2e+20}, "seebeck_coefficient_at_that_power_factor_microvolt_per_K": {"300 K": -138, "600 K": -139, "900 K": -134}, "gap_of_these_bands_eV": 1.85}, "ground_state": {"method": "r²SCAN", "program": "dft", "energy_above_hull_meV_per_atom": 75, "magnetic_order": "none"}, "notes_on_the_results": {"notes": ["The bands are r²SCAN's, corrected by a fit to HSE06's own levels at 51 k-points. Near the edges the fit misses a point that is left out of it by about 5 meV, on average.", "The bands have a gap of 1.85 eV, against a gap of 1.06 eV in r²SCAN with spin–orbit coupling.", "Within 0.3 eV of their bottom, the conduction bands have minima at Γ (one valley).", "The remaining notes are on the crystal's structure and ground state.", "Another structure of this formula, one from our own calculations in space group Cmcm too but with its atoms arranged differently, lies 29 meV per atom below the crystal.", "In our tests on compounds of Rh, Ir, Pd, Pt or Au with oxygen or a halogen, so narrow a gap in r²SCAN was typically 45 to 65% narrower than HSE06's, which may itself be too wide."]}, "run_times": {"this_property": ["r²SCAN+SOC single point with band energies, 4 runs (8 atoms, 60 k-points): from 16 s (bands at 100 k-points) to 38 s (bands at 58 k-points) on 16 vCPUs (Intel Xeon), summing to 93 s.", "r²SCAN+SOC single point with band energies, 2 runs (8 atoms, 60 k-points): 27 s (bands at 12 k-points) and 39 s (bands at 13 k-points) on 4 vCPUs (Intel Xeon).", "Gaussian-process model of a hybrid's correction to the bands, 3 runs: 1 to 2 s each on 4 vCPUs (Intel Xeon), summing to 4 s.", "HSE06+SOC single point with band energies, 2 runs (8 atoms, 36 k-points, light settings): 54 s (bands at 17 k-points) and 97 s (bands at 22 k-points) on 16 vCPUs (Intel Xeon).", "BoltzTraP2, band interpolation and Boltzmann transport (8 atoms, 4 bands, 357 irreducible k-points): 4 s on 4 vCPUs (Intel Xeon).", "BoltzTraP2, band interpolation and search for valleys (8 atoms, 4 bands, 357 irreducible k-points): 3 s on 4 vCPUs (Intel Xeon).", "Together these used 70 vCPU-minutes."]}}